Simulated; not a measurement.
{"material": "amorphous SiO₂/largely crystalline HfO₂ with an oxide layer of 75% Pr and 25% Zr", "family": "dipole layers between amorphous silica and largely crystalline hafnia", "design": {"dopant": "Zr", "codopant": "Pr", "share": 75}, "added_cations_1e14_per_cm2": {"Pr": 5.44, "Zr": 1.81}, "method": "Learned potentials made this structure. NEP89 quenched the two films, and PET-MAD relaxed them, and then, with every mass set to 25 u, melted the middle of the stack at 5000 K, held it at 3200 K for 4.5 ps, cooled it to 1400 K in 9 ps and then to 100 K, and relaxed it. r²SCAN in our DFT code at 500 eV (PAW, Γ point, dipole correction) then relaxed it for up to 12 steps, towards 0.12 eV/Å. Atoms tagged 0 stayed where the potentials put them, and those tagged 2 moved as one body. The undoped stacks' and crystalline oxides' values were calculated beforehand in our DFT code, with the same PAW files. A threshold shift is the vacuum step of a blank, which is the same stack with a layer of HfO₂, less this stack's. The learned potential is poor for open 4f shells, so it melted La in place of Pr, and only the DFT relaxation tells the two apart. There Pr is trivalent, with its 4f electrons held in the core, so their levels are left out of the gap.", "check_against_measurements": "This method missed its check: for six elements, differences between mean shifts were 0.32 V off, where 0.25 was allowed and predicting no change gives 0.44. That supports a large change's direction, and not its size. The other quantities are unchecked. No measured shift was compared for Pr. No measured shift was compared for Zr.", "limits": "There is no silicon channel, gate metal or fixed charge, and the layer was put at the interface by hand. The potentials have no explicit long-range electrostatics. PET-MAD's energies favour large dipoles more than r²SCAN's do, so it probably exaggerates differences between layers. The slab's free faces can set its gap. The melt's height is fixed by an assumed volume for each oxide, which the added thickness mostly repeats.", "note": "This is one small glass. Its step scatters from glass to glass by 0.6 to 1.2 V, depending on the layer, so only the mean of many is a prediction. A state's shares are as our DFT code divides it among the atoms, and another division would give other shares.", "caution": "Some of these results are doubtful; see the notes after them.", "zero_of_the_shifts": "The blank only adds HfO₂ to HfO₂, which should shift nothing, yet its vacuum step lies 0.26 ± 0.05 V from that of the stack with no layer, for an unknown cause. So the zero of these shifts is unsure by about that much, and those from the blank were mostly more negative than the measured ones.", "threshold_shift_of_all_cells_V": {"mean": -0.411, "standard_error": 0.062, "cells": 128, "mean_from_the_stack_with_no_layer": -0.146}, "r2SCAN": {"vacuum_step_hafnia_less_silica_eV": -0.592, "slab_gap_eV": 4.116, "highest_filled_state_shares": {"O": 0.95, "Si": 0.0, "Hf": 0.03, "Zr": 0.0, "Pr": 0.02}, "lowest_empty_state_shares": {"O": 0.55, "Si": 0.04, "Hf": 0.09, "Zr": 0.09, "Pr": 0.23}, "threshold_shift_V": -0.83, "largest_force_left_eV_per_angstrom": 0.099, "dopants": {"Pr": {"effective_coordination_number": 5.53, "oxygen_bond_angstrom": 2.436, "share_of_its_oxygens_on_Si": 0.5, "share_of_its_oxygens_on_Hf": 0.53}, "Zr": {"effective_coordination_number": 4.07, "oxygen_bond_angstrom": 2.005, "share_of_its_oxygens_on_Si": 0.67, "share_of_its_oxygens_on_Hf": 0.11}}, "Si_O_Si_bridges": 40, "oxygens_on_one_Si": 16, "O_O_bonds": 0}, "structure_from_the_learned_potentials": {"cell_angstrom": [10.5, 10.5, 29.0], "elements": "O O Si O O O O O O Si Si O Si Si Si O O O Si O O O Si O O O Si Si O O Si O O O Si O Si O O Si O O O O O Si O Si O Si Si O O Si Si Si O O O O O Si O O O O Si Si O O O O Hf Hf O Hf O O Hf O Hf O O Hf Hf O Hf O Hf O O O O O O Hf O O O O O Hf O Hf O O Hf Hf O O Hf O O O O O O O O O Hf O O O O Hf O O Hf Hf Hf O O Hf O Hf Hf O O O O O Hf O O Zr O O O O Zr Pr O O Pr O O Pr O O Pr O Pr Pr O", "tags": "100001000111110101000100000111101001000111011101100111001001000100101010111212121111222121222211111122111121212122212122121122121111222222221122111111111111111111111", "positions_angstrom": [[5.2, 4.372, 9.968], [2.27, 1.735, 8.195], [4.449, 5.534, 5.998], [8.019, 7.15, 5.005], [8.524, 3.012, 6.23], [1.064, 3.295, 9.856], [5.318, 6.712, 5.257], [0.569, 9.319, 8.445], [6.514, 10.289, 7.495], [2.012, 1.942, 9.762], [0.463, 7.911, 11.928], [5.612, 8.75, 9.357], [10.023, 2.976, 12.575], [0.985, 0.337, 12.153], [6.81, 8.898, 8.313], [1.002, 3.78, 12.413], [5.598, 1.404, 5.632], [8.322, 9.034, 8.945], [6.651, 0.181, 5.897], [6.735, 7.722, 7.203], [9.37, 0.597, 7.649], [6.943, 10.319, 15.949], [8.494, 4.187, 7.342], [1.124, 5.967, 8.121], [9.398, 8.479, 6.696], [2.342, 7.92, 6.974], [1.857, 1.486, 6.607], [10.019, 3.814, 9.868], [4.499, 0.334, 10.61], [2.185, 5.466, 10.547], [5.218, 4.557, 11.584], [7.057, 4.287, 8.043], [3.622, 4.606, 12.244], [2.818, 5.676, 5.904], [5.484, 4.293, 8.387], [3.056, 2.67, 10.837], [4.62, 2.615, 6.13], [8.17, 0.663, 5.46], [8.886, 5.684, 6.926], [4.209, 9.453, 9.861], [2.305, 0.203, 13.064], [6.376, 5.078, 14.713], [1.88, 10.378, 6.376], [5.651, 6.051, 11.982], [9.3, 3.074, 11.092], [0.954, 6.179, 9.716], [4.791, 5.529, 7.593], [2.268, 4.053, 11.392], [7.117, 0.684, 13.583], [1.972, 9.331, 7.609], [1.638, 6.504, 6.654], [10.086, 5.396, 10.119], [10.477, 1.424, 12.886], [6.937, 2.856, 17.561], [9.27, 1.555, 6.326], [6.573, 7.714, 5.583], [0.13, 9.492, 12.071], [0.367, 1.914, 6.048], [4.869, 4.063, 5.398], [7.074, 8.386, 14.141], [4.868, 2.918, 7.732], [9.285, 6.987, 6.044], [3.149, 9.836, 8.601], [5.958, 3.316, 12.281], [9.59, 3.572, 8.37], [6.321, 9.27, 5.111], [6.552, 9.881, 14.408], [9.541, 9.507, 7.952], [1.299, 0.776, 10.602], [3.066, 2.214, 5.81], [0.875, 7.635, 10.354], [0.346, 6.641, 5.652], [5.028, 1.582, 19.78], [8.254, 3.914, 19.988], [9.022, 0.059, 17.571], [3.239, 0.775, 22.458], [4.867, 6.427, 18.409], [8.489, 9.867, 21.979], [4.743, 8.381, 19.026], [6.738, 7.462, 23.992], [1.617, 10.323, 19.624], [8.129, 2.372, 18.599], [10.263, 6.398, 20.361], [10.039, 8.789, 17.246], [10.238, 6.023, 22.469], [3.235, 4.649, 23.942], [8.492, 3.358, 23.565], [6.283, 3.228, 20.184], [4.99, 8.61, 23.563], [6.684, 8.361, 19.553], [1.49, 7.139, 22.177], [4.987, 1.893, 22.172], [4.989, 7.141, 22.174], [3.237, 9.899, 23.926], [3.241, 5.802, 20.384], [8.572, 0.128, 19.523], [3.177, 0.906, 20.441], [0.663, 6.926, 17.575], [5.665, 1.824, 17.722], [1.468, 4.689, 18.714], [10.237, 7.461, 23.992], [3.239, 6.022, 22.469], [4.852, 8.589, 16.977], [1.498, 3.24, 20.076], [1.236, 9.631, 17.848], [9.523, 8.816, 19.431], [6.738, 6.025, 22.466], [4.994, 0.112, 16.641], [10.243, 2.208, 23.985], [1.556, 1.772, 18.693], [8.489, 8.613, 23.564], [6.274, 4.332, 17.787], [8.494, 4.617, 21.986], [1.493, 1.893, 22.167], [1.484, 9.864, 21.978], [3.794, 3.265, 19.302], [6.741, 9.905, 23.935], [2.688, 8.381, 19.642], [4.994, 9.866, 21.98], [10.244, 4.651, 23.943], [1.548, 6.608, 19.491], [3.239, 2.205, 23.992], [6.78, 0.659, 20.332], [8.83, 5.155, 18.505], [4.984, 4.615, 21.986], [4.988, 3.358, 23.567], [6.955, 5.743, 20.317], [6.739, 4.652, 23.937], [5.042, 4.848, 19.705], [8.334, 7.17, 19.472], [10.132, 5.233, 16.94], [10.115, 3.302, 20.334], [8.487, 7.142, 22.175], [10.241, 0.774, 22.459], [6.739, 2.211, 23.988], [1.489, 8.608, 23.563], [6.739, 0.776, 22.46], [3.241, 7.459, 23.995], [10.238, 9.903, 23.934], [8.49, 1.892, 22.172], [3.116, 0.611, 16.187], [10.326, 0.614, 20.335], [1.492, 3.357, 23.565], [1.489, 4.613, 21.984], [4.902, 10.032, 14.447], [6.633, 3.198, 14.317], [3.697, 8.355, 10.958], [7.622, 2.698, 16.097], [8.912, 3.334, 13.663], [1.733, 7.57, 12.886], [3.678, 6.962, 12.374], [7.968, 6.394, 13.406], [4.953, 2.41, 14.825], [0.632, 3.653, 16.256], [2.456, 9.12, 14.922], [3.985, 7.493, 14.145], [8.327, 7.54, 17.504], [4.526, 1.193, 12.666], [10.422, 9.469, 15.402], [9.018, 5.87, 15.5], [2.585, 2.777, 16.93], [9.702, 7.053, 12.312], [6.372, 6.566, 16.517], [9.133, 0.949, 15.343], [4.588, 10.381, 18.67]]}, "structure_after_r2SCAN": {"cell_angstrom": [10.5, 10.5, 29.0], "elements": "O O Si O O O O O O Si Si O Si Si Si O O O Si O O O Si O O O Si Si O O Si O O O Si O Si O O Si O O O O O Si O Si O Si Si O O Si Si Si O O O O O Si O O O O Si Si O O O O Hf Hf O Hf O O Hf O Hf O O Hf Hf O Hf O Hf O O O O O O Hf O O O O O Hf O Hf O O Hf Hf O O Hf O O O O O O O O O Hf O O O O Hf O O Hf Hf Hf O O Hf O Hf Hf O O O O O Hf O O Zr O O O O Zr Pr O O Pr O O Pr O O Pr O Pr Pr O", "tags": "100001000111110101000100000111101001000111011101100111001001000100101010111212121111222121222211111122111121212122212122121122121111222222221122111111111111111111111", "positions_angstrom": [[5.185, 4.432, 9.947], [2.27, 1.735, 8.195], [4.449, 5.534, 5.998], [8.019, 7.15, 5.005], [8.524, 3.012, 6.23], [1.146, 3.351, 9.778], [5.318, 6.712, 5.257], [0.569, 9.319, 8.445], [6.514, 10.289, 7.495], [2.1, 2.015, 9.762], [0.649, 7.981, 11.923], [5.608, 8.738, 9.346], [10.124, 3.034, 12.507], [1.148, 0.425, 12.183], [6.81, 8.898, 8.313], [1.075, 3.867, 12.382], [5.598, 1.404, 5.632], [8.322, 9.028, 8.941], [6.651, 0.181, 5.897], [6.735, 7.722, 7.203], [9.37, 0.597, 7.649], [7.102, 10.456, 15.649], [8.494, 4.187, 7.342], [1.124, 5.967, 8.121], [9.398, 8.479, 6.696], [2.342, 7.92, 6.974], [1.857, 1.486, 6.607], [10.108, 3.844, 9.826], [4.582, 0.496, 10.39], [2.268, 5.492, 10.486], [5.253, 4.658, 11.547], [7.057, 4.287, 8.043], [3.695, 4.73, 12.265], [2.818, 5.676, 5.904], [5.484, 4.293, 8.387], [3.133, 2.772, 10.84], [4.62, 2.615, 6.13], [8.17, 0.663, 5.46], [8.886, 5.684, 6.926], [4.247, 9.538, 9.846], [2.482, 0.372, 13.066], [6.37, 5.221, 14.524], [1.88, 10.378, 6.376], [5.754, 6.14, 11.898], [9.412, 3.059, 11.03], [1.016, 6.214, 9.718], [4.791, 5.529, 7.593], [2.366, 4.151, 11.403], [7.216, 0.551, 13.187], [1.972, 9.331, 7.609], [1.638, 6.504, 6.654], [10.145, 5.424, 10.12], [10.585, 1.503, 12.888], [7.168, 3.207, 17.322], [9.27, 1.555, 6.326], [6.573, 7.714, 5.583], [0.334, 9.56, 12.071], [0.367, 1.914, 6.048], [4.869, 4.063, 5.398], [7.065, 8.346, 14.066], [4.868, 2.918, 7.732], [9.285, 6.987, 6.044], [3.149, 9.836, 8.601], [5.998, 3.393, 12.2], [9.59, 3.572, 8.37], [6.321, 9.27, 5.111], [6.634, 9.897, 14.171], [9.541, 9.507, 7.952], [1.403, 0.865, 10.624], [3.066, 2.214, 5.81], [1.025, 7.68, 10.334], [0.346, 6.641, 5.652], [5.226, 1.946, 19.496], [8.512, 4.158, 19.707], [9.131, 0.226, 17.344], [3.449, 1.086, 22.135], [5.199, 6.864, 18.202], [8.699, 10.177, 21.656], [5.016, 8.813, 18.772], [6.948, 7.772, 23.67], [1.764, 10.652, 19.298], [8.351, 2.701, 18.326], [10.52, 6.632, 20.044], [10.216, 9.033, 16.985], [10.448, 6.333, 22.146], [3.445, 4.959, 23.62], [8.702, 3.669, 23.243], [6.492, 3.579, 19.89], [5.2, 8.92, 23.241], [7.137, 8.893, 19.238], [1.7, 7.449, 21.854], [5.197, 2.204, 21.85], [5.199, 7.452, 21.852], [3.447, 10.21, 23.603], [3.432, 6.091, 20.045], [8.644, 0.136, 19.309], [3.365, 1.224, 20.118], [0.89, 7.195, 17.184], [5.897, 2.192, 17.469], [1.672, 4.989, 18.386], [10.447, 7.772, 23.669], [3.449, 6.332, 22.147], [4.943, 8.973, 16.733], [1.726, 3.595, 19.809], [1.479, 9.87, 17.506], [9.884, 8.956, 19.14], [6.948, 6.336, 22.144], [5.199, 0.577, 16.325], [10.453, 2.519, 23.663], [1.704, 2.081, 18.438], [8.699, 8.923, 23.241], [6.506, 4.696, 17.495], [8.704, 4.928, 21.664], [1.703, 2.203, 21.844], [1.694, 10.175, 21.656], [4.006, 3.607, 18.938], [6.951, 10.215, 23.613], [2.97, 8.703, 19.31], [5.204, 10.176, 21.657], [10.454, 4.961, 23.621], [1.777, 6.928, 19.133], [3.449, 2.516, 23.67], [6.97, 1.017, 20.053], [9.09, 5.411, 18.247], [5.194, 4.925, 21.664], [5.198, 3.668, 23.245], [7.167, 6.093, 20.019], [6.949, 4.962, 23.615], [5.278, 5.186, 19.384], [8.603, 7.38, 19.164], [10.269, 5.529, 16.6], [10.361, 3.563, 20.103], [8.697, 7.452, 21.852], [10.451, 1.084, 22.137], [6.949, 2.522, 23.666], [1.699, 8.919, 23.241], [6.949, 1.086, 22.138], [3.451, 7.769, 23.672], [10.448, 10.213, 23.612], [8.7, 2.203, 21.85], [3.275, 0.942, 15.99], [10.454, 0.811, 20.014], [1.702, 3.668, 23.242], [1.699, 4.924, 21.661], [4.998, 10.111, 14.231], [6.794, 3.403, 14.177], [3.804, 8.58, 11.095], [7.855, 2.943, 15.874], [8.957, 3.428, 13.519], [1.892, 7.597, 12.894], [3.838, 7.123, 12.499], [8.038, 6.478, 13.167], [5.298, 2.31, 14.795], [0.78, 3.993, 15.908], [2.64, 9.363, 15.092], [4.149, 7.519, 14.292], [8.54, 7.748, 17.198], [4.718, 1.221, 12.511], [10.624, 9.699, 15.151], [9.038, 6.041, 15.196], [2.695, 3.122, 16.694], [9.865, 7.142, 12.246], [6.442, 6.948, 16.174], [9.161, 1.041, 15.082], [4.865, 10.765, 18.372]]}, "notes_on_the_results": {"known_limit": "Where our DFT code holds a lanthanide's 4f shell in the core, it uses pslibrary's PAW files with an added f projector. That projector was set by agreement with VASP, so a repeat in VASP isn't wholly independent. "}, "run_times": ["melt and quench of 2 cells with the learned potential PET-MAD, 64 runs (165 atoms): 2,134 to 5,197 s each on 4 vCPUs (AMD EPYC, Intel Xeon).", "r²SCAN relaxation in our DFT code, 128 runs (165 atoms): 143 to 984 s each on 16 vCPUs (AMD EPYC, Intel Xeon).", "HSE06 single point in our DFT code, 4 runs (165 atoms): 661 to 1,002 s each on 16 vCPUs (AMD EPYC, Intel Xeon)."]}